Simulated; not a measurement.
{"formula": "HfTiGe", "space_group": "P-62m", "property": "relaxed structure and formation energy", "method": {"name": "r²SCAN", "program": "dft", "known_error": "On alloys and other crystals with few anions or none in our tests, it missed measured formation enthalpies by 0.05 eV per atom and volumes by 1.5% on average. Its competing phases and elements may have used any of our builds. Put on one zero, their energies agreed within 0.13 meV per atom in nine of ten, but about one magnetic run in fifty ended in another state."}, "notes": ["A learned potential took the relaxation's first steps, and DFT finished it. No distortion of lower symmetry was looked for, except any that an order of spins or orbitals brings, so the crystal may be unstable against one.", "The values with spin–orbit coupling rest on a further run, with no atom moved. All the others leave it out.", "The hull is built from a list of measured and predicted phases of these elements, in the same method. Most of those were relaxed by a learned potential and then loosely by DFT, which in a few left the potential's cell as it was.", "In our tests the cohesive energies of 22 transition metals missed by 0.4 eV per atom on average, and a compound carries its elements' errors in proportion.", "The states at the Fermi level are averaged over about 0.1 eV.", "A label such as Ge1 counts that element's sites, in the structure's order.", "The formation energy is relative to hcp Hf, ω-Ti (lower in r²SCAN than its usual form) and diamond Ge."], "values": {"formation_energy_eV_per_atom": -0.752, "energy_above_hull_meV_per_atom": 0, "cohesive_energy_eV_per_atom": 5.73, "band_gap_eV": 0.0, "states_at_fermi_level_per_eV_per_atom": 0.45, "unenhanced_sommerfeld_coefficient_mJ_per_K2_per_mol_of_atoms": 1.06, "density_g_per_cm3": 9.37, "volume_Å3_per_atom": 17.65, "magnetic_order": "none", "formation_energy_with_spin_orbit_eV_per_atom": -0.751, "band_gap_with_spin_orbit_eV": 0.0, "states_at_fermi_level_with_spin_orbit_per_eV_per_atom": 0.45, "dimensions_of_bonding": 3, "is_polar": false, "nearest_neighbours_Å": {"Ti–Ge": 2.55, "Hf–Ge": 2.83}, "neighbours": {"Hf": "5 Ge (4 at 2.83 and 1 at 2.86 Å), 6 Ti (2 at 3.05 and 4 at 3.10 Å) and 6 Hf (2 at 3.69 and 4 at 3.71 Å)", "Ti": "4 Ge (2 at 2.55 and 2 at 2.69 Å), 6 Hf (2 at 3.05 and 4 at 3.10 Å) and 2 Ti at 3.05 Å", "Ge1": "6 Ti at 2.55 Å and 3 Hf at 2.86 Å", "Ge2": "3 Ti at 2.69 Å and 6 Hf at 2.83 Å"}, "shortest_distances_of_other_pairs_Å": {"Ge–Ge": 3.69}, "lowest_mixture_of_other_formulas": [{"formula": "Hf3Ti2Ge3", "space_group": "P6_3/mcm", "share_of_atoms": 0.667, "formation_energy_eV_per_atom": -0.81, "structure_is_from": "OQMD"}, {"formula": "HfTi2Ge", "space_group": "Cmcm", "share_of_atoms": 0.333, "formation_energy_eV_per_atom": -0.559, "structure_is_from": "Alexandria"}], "energy_above_that_mixture_meV_per_atom": -25}, "structure": {"cell": {"a": 7.051, "c": 3.69}, "sites": [["Hf", "3f", 0.4053, 0, 0], ["Ti", "3g", 0.75, 0, 0.5], ["Ge", "1a", 0, 0, 0], ["Ge", "2d", "1/3", "2/3", 0.5]], "relaxed_in": "r²SCAN", "before_relaxation": {"source": "a calculated one from the Open Quantum Materials Database", "space_group": "P-62m", "cell": {"a": 7.067, "c": 3.695}, "sites": [["Hf", "3f", 0.4048, 0, 0], ["Ti", "3g", 0.7494, 0, 0.5], ["Ge", "1a", 0, 0, 0], ["Ge", "2d", "1/3", "2/3", 0.5]]}}, "notes_on_the_results": {"notes": ["Another structure of this formula, one from our own calculations in space group I4/mmm, lies 8 meV per atom above the crystal.", "The relaxed crystal is itself among the listed phases, one from OQMD.", "No lower state came from starting with parallel or opposed spins."]}, "run_times": {"relaxation_and_ground_state": ["The learned potential PET-MAD, first guess at the structure, which DFT may not use (9 atoms): 14 s on 4 vCPUs (AMD EPYC).", "r²SCAN single point, 9 runs: from 12 s (9 atoms, 250 k-points, light settings) to 42 s (18 atoms, 5×5×5 k-mesh, spin-polarised, light settings) on 4 vCPUs (AMD EPYC), summing to 3.1 min.", "r²SCAN single point, 3 runs (18 atoms, 180 k-points, spin-polarised, light settings): 31 to 37 s each on 16 vCPUs (AMD EPYC), summing to 1.7 min.", "r²SCAN relaxation (9 atoms, 270 k-points, 5 steps): 25 s on 4 vCPUs (AMD EPYC).", "r²SCAN single point with band energies (9 atoms, 396 k-points, bands at 148 k-points): 12 s on 16 vCPUs (AMD EPYC).", "r²SCAN single point with density of states (9 atoms, 128 k-points, 1,024-point k-mesh for the density of states): 18 s on 4 vCPUs (AMD EPYC).", "r²SCAN+SOC single point with density of states (9 atoms, 128 k-points, 1,024-point k-mesh for the density of states): 24 s on 16 vCPUs (AMD EPYC).", "Together these used 53 vCPU-minutes."]}}